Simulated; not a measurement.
{"subject": "A step of wet etching: the Si–Si bond of SiH₂(OH)–SiH₃, attacked in water by H₂O₂ with HF, as an oxidant, with 3 further water molecules", "context": "The cluster is a free molecule that stands for one site of silicon, with no lattice to hold it. The etchant is met in mixtures of HF and H₂O₂. Clusters and etchants are crossed systematically, so this needn't be a workable etch, and one step's rate isn't a film's etch rate.", "cluster_smiles": "O[SiH2:1][SiH3:2]", "etchant_smiles": "[OH:3][OH:4].F", "numbered_atoms": "1 is the centre, 2 leaves it, and 3 or an atom like it attacks, and parts from 4. Protons on N, O, S and halogens are free to move, so the names are of the starting forms.", "total_charge": 0, "method": {"search": "A learned potential (OrbMol-v2), with a correction for the solvent that we fitted to DFT, searched at random for the complexes, intermediates and saddles, with protons passing directly or by way of the other molecules. It kept only paths on which the named etchant breaks the named bond, though a water may bind the centre too, and which leave the cluster's other bonds whole. So an attack by another of the molecules, on another bond or on a capping group may be faster. Most of that search ran on a quicker network that we taught to copy the potential, which then refined the lowest. All structures are closed shells, so no path by way of radicals, or of the solid's own electrons and holes, was searched.", "structures_and_vibrations": "B3LYP-D4 in PySCF, in a C-PCM continuum of water with SMD's radii (but at least 2 Å for metals), then converged the lowest candidates, followed each saddle downhill to both its ends by relaxations in short steps, and gave the vibrations, by differences of its forces. Its basis is def2-SVP on H to F, and def2-TZVP on heavier atoms without the main groups' f functions, with diffuse functions on N, chalcogens and halogens. Every structure, vibration and energy here is from DFT or beyond. ", "energies": "Final energies are single points by PySCF, in the def2-TZVPD basis with density fitting, in SMD's continuum of water at 25 °C, with SMD18's radii for Br and I and at least 2 Å for each metal. Elements past Kr have def2's scalar-relativistic core potentials, and there is no other relativity, no spin–orbit coupling and no counterpoise correction. The second continuum is C-PCM, with 1.2 times the van der Waals radii (1.32 Å for H, and at least 2.4 Å for metals) and no surface tensions. The values in a vacuum are on the same structures. There most ions with two or more negative charges don't bind their last electrons, which only the basis holds in. CCSD(T) is a composite estimate of its basis limit in a vacuum, with ωB97M-V's solvation energy added: Hartree–Fock in quadruple zeta, MP2's correlation extrapolated from triple and quadruple zeta (both by PySCF), and Psi4's DLPNO-CCSD(T) less its local MP2 in triple zeta, with its normal cut-offs, but for a tight one on pairs and looser ones on triples. The bases are jun-cc-pV(n+d)Z for H, B to F and Al to Cl, cc-pwCVnZ for the d block, and aug-cc-pwCVnZ less its highest diffuse shell for the heavier p block, with core potentials from Cu on. The d block's outer cores and the heavier p block's d shells are correlated, and other cores are frozen. On 14 small reactions of ours, the local approximation was 0.014 eV (0.6% of their mean size) from canonical CCSD(T) on average, and at most 0.04 eV (3%), and bound every complex a little too weakly.", "charges_and_bond_orders": "Charges, Wiberg's bond orders (both in intrinsic atomic orbitals) and frontier levels are ωB97M-V's in SMD. Atoms are numbered by their lines in that point's own structure, and angles are in degrees.", "free_energies": "A free energy adds to each method's energy the zero-point and thermal terms of a rigid rotor and harmonic oscillator, with Grimme's free-rotor entropy for soft modes, at 1 mol/L. Each state is the lowest arrangement that was found for it, with no symmetry number or entropy of conformers, so values are for one bond. Changes of conformer and of hydrogen bonds, the moves of protons away from an intermediate's centre or within the reactants' and products' complexes, and a metal's uptake of water are all taken to be fast.", "barriers_and_rates": "The barrier is the largest rise in free energy along the path, from the separate reactants, their complex, or any intermediate that is reached before that rise's top. B3LYP-D4, with estimated thermal terms, judges which minima off the path are so reached. But where such a minimum seemed deep enough to raise the barrier, and its way in lay within about 30 kJ/mol of that top, ωB97M-V at 25 °C settles it for all methods. Every method's barrier is along the path that is lowest by ωB97M-V, which needn't be its own lowest. Rates are Eyring's, with no tunnelling or recrossing. The continuum is that of pure water at 25 °C at every temperature, which is a rough stand-in for a hot or concentrated bath, and its own entropy is counted in the energy. Bringing molecules together costs a gas's entropy here, so a barrier from the separate reactants probably grows too fast with temperature, by roughly 15 kJ/mol in 100 K, and these rates give no reliable activation energy."}, "known_errors": "These calculations missed their check against measurements, in every method. On 31 measured rates of molecules in water, ωB97M-V's barriers are 13 kJ/mol (17%) off on average, which is over a hundredfold in rate. It orders 49 of 53 clearly different pairs of molecules' rates rightly, but its differences are about as far off as the measured ones are large. Against 19 etch rates of Si, Ge and their compounds, each taken as one site's barrier, it's 27 kJ/mol (30%) off, and orders only 16 of 21 clear pairs rightly, so it doesn't predict selectivities. Its 22 activation energies are 30 kJ/mol (51%) too low on average. No molecule tested an oxidation, fluoride's attack on Si, or any bond of Si or Ge but Si–O, and nothing tested HfO₂, ZrO₂, a low-k film or any III–V compound but AlN. For Si–Si and Si–H bonds, ωB97M-V's barriers are 4 kJ/mol (5%) off on average against five etch rates of silicon, in baths with no oxidant. In our oxidations by peroxides, ωB97M-V is on average 14 kJ/mol (about 12% of the barrier) above CCSD(T) at 100 highest saddles whose O–O is over 1.7 Å, by up to 49, but on average level with it at 292 shorter ones. So a barrier with a long O–O is probably too high, and its choice between two mechanisms with unlike O–O lengths is unreliable. The products' complex is the lowest oxidised form that was found, which may lie further steps beyond the last saddle. In our own tests, three new searches in place of the one, with an earlier and less thorough way of following them up, moved 102 barriers by 4 kJ/mol (6%) on average, 13 of them by over 10, and by at most 26. Converging and vibrating the structures again in a triple-zeta basis on every atom moved 21 smaller cases' barriers by 1.2 kJ/mol (1.4%) on average, and by at most 4. The forces leave out the grid's response. Adding it, on a finer grid, moved 34 structures' free energies by 0.3 kJ/mol on average (0.4% of a typical barrier), and by at most 3.", "separate_reactants": {"about": "The zero of every level is the cluster alone at 1 mol/L, and the etchant together with its waters at 1 mol/L, each in the continuum. That leaves out the coming together of HF and H₂O₂ from a dilute bath, whose free energy is +10 kJ/mol by ωB97M-V at 1 mol/L, from three waters round each.", "cluster": {"centre": "Si2", "centre's_charge": 0.87, "centre's_neighbours": [{"atoms": "Si2–Si3", "group": "SiH₃, which leaves", "length_ang": 2.346, "bond_order": 0.99, "charge": 0.37}, {"atoms": "Si2–O1", "group": "OH", "length_ang": 1.669, "bond_order": 0.75, "charge": -0.92, "hydrogen_bonds_accepted": 0, "angle_from_the_leaving_atom": 106}, {"atoms": "Si2–H5", "group": "H", "length_ang": 1.489, "bond_order": 0.91, "charge": -0.18, "angle_from_the_leaving_atom": 111}, {"atoms": "Si2–H6", "group": "H", "length_ang": 1.489, "bond_order": 0.9, "charge": -0.18, "angle_from_the_leaving_atom": 111}], "highest_filled_eV": -10.13, "lowest_empty_eV": 0.879}, "etchant_with_its_waters": {"molecules": "H₂O₂ + HF + 3 H₂O", "highest_filled_eV": -10.851}}, "mechanism": "oxidation in several steps", "lowest_path_found": [{"point": "the reactants' complex", "molecules": "Si₂H₆O + H₂O₂ + HF + 3 H₂O", "free_energy_at_25_C_kJ_per_mol": {"ωB97M-V": 18.3, "PBE0-D3(BJ)": 11.4, "r²SCAN-D4": 12.0, "LC-ωPBE-D3(BJ)": 16.4, "CCSD(T)": 20.8, "ωB97M-V in C-PCM": 20.4}, "energy_without_thermal_terms_by_ωB97M-V_kJ_per_mol": -32.0, "centre": "Si2", "centre's_charge": 0.86, "centre's_neighbours": [{"atoms": "Si2–Si3", "group": "SiH₃, which leaves", "length_ang": 2.353, "bond_order": 0.97, "charge": 0.34}, {"atoms": "Si2–O1", "group": "OH", "length_ang": 1.665, "bond_order": 0.74, "charge": -0.9, "hydrogen_bonds_accepted": 1, "angle_from_the_leaving_atom": 111}, {"atoms": "Si2–H11", "group": "H", "length_ang": 1.489, "bond_order": 0.91, "charge": -0.17, "angle_from_the_leaving_atom": 110}, {"atoms": "Si2–H12", "group": "H", "length_ang": 1.484, "bond_order": 0.93, "charge": -0.15, "angle_from_the_leaving_atom": 111}]}, {"point": "saddle 1", "what": "Between the two ends of its descents, Si2–O4 forms, H18 moves from O4 to F6, H19 moves from O9 to O8, H20 moves from F6 to O7, H22 moves from O8 to O1 and H24 moves from O7 to O9.", "unstable_mode_per_cm": "349i", "that_mode_mostly_changes": ["O9–H19", "O8–H19"], "free_energy_at_25_C_kJ_per_mol": {"ωB97M-V": 64.4, "PBE0-D3(BJ)": 58.5, "r²SCAN-D4": 53.4, "LC-ωPBE-D3(BJ)": 58.1, "CCSD(T)": 79.3, "ωB97M-V in C-PCM": 69.3}, "energy_without_thermal_terms_by_ωB97M-V_kJ_per_mol": 20.1, "centre": "Si2", "centre's_charge": 0.83, "centre's_neighbours": [{"atoms": "Si2–Si3", "group": "SiH₃, which leaves", "length_ang": 2.353, "bond_order": 0.97, "charge": 0.34}, {"atoms": "Si2–O1", "group": "OH", "length_ang": 1.741, "bond_order": 0.59, "charge": -0.87, "hydrogen_bonds_accepted": 1, "angle_from_the_leaving_atom": 101}, {"atoms": "Si2–O4", "group": "OH(O)", "length_ang": 2.329, "bond_order": 0.19, "charge": -0.42, "hydrogen_bonds_accepted": 0, "angle_from_the_leaving_atom": 87}, {"atoms": "Si2–H11", "group": "H", "length_ang": 1.479, "bond_order": 0.92, "charge": -0.16, "angle_from_the_leaving_atom": 116}, {"atoms": "Si2–H12", "group": "H", "length_ang": 1.477, "bond_order": 0.92, "charge": -0.16, "angle_from_the_leaving_atom": 118}], "other_changing_bonds": [{"atoms": "O1–H22", "length_ang": 1.55, "bond_order": 0.18}, {"atoms": "O4–H18", "length_ang": 1.059, "bond_order": 0.6}, {"atoms": "F6–H18", "length_ang": 1.359, "bond_order": 0.24}, {"atoms": "O7–H24", "length_ang": 1.577, "bond_order": 0.17}, {"atoms": "O8–H19", "length_ang": 1.159, "bond_order": 0.47}, {"atoms": "O8–H22", "length_ang": 1.025, "bond_order": 0.66}, {"atoms": "O9–H19", "length_ang": 1.263, "bond_order": 0.37}]}, {"point": "intermediate 1", "what": "an adduct", "molecules": "Si₂H₈O₃ + HF + 3 H₂O", "free_energy_at_25_C_kJ_per_mol": {"ωB97M-V": 40.0, "PBE0-D3(BJ)": 40.9, "r²SCAN-D4": 40.3, "LC-ωPBE-D3(BJ)": 39.4, "CCSD(T)": 45.9, "ωB97M-V in C-PCM": 37.1}, "energy_without_thermal_terms_by_ωB97M-V_kJ_per_mol": -10.1, "centre": "Si2", "centre's_charge": 0.81, "centre's_neighbours": [{"atoms": "Si2–Si3", "group": "SiH₃, which leaves", "length_ang": 2.35, "bond_order": 0.97, "charge": 0.34}, {"atoms": "Si2–O1", "group": "OH₂", "length_ang": 2.087, "bond_order": 0.3, "charge": -0.72, "hydrogen_bonds_accepted": 0, "angle_from_the_leaving_atom": 89}, {"atoms": "Si2–O4", "group": "O(O)", "length_ang": 1.826, "bond_order": 0.49, "charge": -0.48, "hydrogen_bonds_accepted": 1, "angle_from_the_leaving_atom": 99}, {"atoms": "Si2–H11", "group": "H", "length_ang": 1.477, "bond_order": 0.92, "charge": -0.16, "angle_from_the_leaving_atom": 118}, {"atoms": "Si2–H12", "group": "H", "length_ang": 1.478, "bond_order": 0.91, "charge": -0.16, "angle_from_the_leaving_atom": 120}]}, {"point": "saddle 2", "what": "Between the two ends of its descents, Si3–O4 forms, Si2–Si3 breaks, O4–O5 breaks, H18 moves from O1 to F6 and H24 moves from O9 to O5.", "unstable_mode_per_cm": "475i", "that_mode_mostly_changes": ["O4–O5", "Si3–O4"], "free_energy_at_25_C_kJ_per_mol": {"ωB97M-V": 99.8, "PBE0-D3(BJ)": 83.8, "r²SCAN-D4": 50.9, "LC-ωPBE-D3(BJ)": 117.9, "CCSD(T)": 101.8, "ωB97M-V in C-PCM": 106.0}, "energy_without_thermal_terms_by_ωB97M-V_kJ_per_mol": 52.2, "centre": "Si2", "centre's_charge": 1.02, "centre's_neighbours": [{"atoms": "Si2–Si3", "group": "SiH₃, which leaves", "length_ang": 2.43, "bond_order": 0.74, "charge": 0.33}, {"atoms": "Si2–O1", "group": "OH", "length_ang": 1.765, "bond_order": 0.56, "charge": -0.78, "hydrogen_bonds_accepted": 1, "angle_from_the_leaving_atom": 128}, {"atoms": "Si2–O4", "group": "O(O)", "length_ang": 1.744, "bond_order": 0.55, "charge": -0.59, "hydrogen_bonds_accepted": 0, "angle_from_the_leaving_atom": 74}, {"atoms": "Si2–H11", "group": "H", "length_ang": 1.49, "bond_order": 0.88, "charge": -0.2, "angle_from_the_leaving_atom": 121}, {"atoms": "Si2–H12", "group": "H", "length_ang": 1.532, "bond_order": 0.77, "charge": -0.27, "angle_from_the_leaving_atom": 87}], "other_changing_bonds": [{"atoms": "O1–H18", "length_ang": 1.248, "bond_order": 0.38}, {"atoms": "Si3–O4", "length_ang": 2.567, "bond_order": 0.16}, {"atoms": "O4–O5", "length_ang": 1.623, "bond_order": 0.8}, {"atoms": "O5–H24", "length_ang": 1.462, "bond_order": 0.22}, {"atoms": "F6–H18", "length_ang": 1.108, "bond_order": 0.44}, {"atoms": "O9–H24", "length_ang": 1.05, "bond_order": 0.61}]}, {"point": "the products' complex", "molecules": "Si₂H₆O₂ + H₃O⁺ + F⁻ + 3 H₂O", "free_energy_at_25_C_kJ_per_mol": {"ωB97M-V": -516.3, "PBE0-D3(BJ)": -499.2, "r²SCAN-D4": -513.5, "LC-ωPBE-D3(BJ)": -509.6, "CCSD(T)": -519.6, "ωB97M-V in C-PCM": -517.2}, "energy_without_thermal_terms_by_ωB97M-V_kJ_per_mol": -573.7, "centre": "Si2", "centre's_charge": 1.37, "centre's_neighbours": [{"atoms": "Si2–Si3", "group": "SiH₃(O), which leaves", "length_ang": 3.114, "bond_order": 0, "charge": 1.02}, {"atoms": "Si2–O1", "group": "OH", "length_ang": 1.639, "bond_order": 0.79, "charge": -0.91, "hydrogen_bonds_accepted": 1}, {"atoms": "Si2–O5", "group": "O(Si)", "length_ang": 1.657, "bond_order": 0.69, "charge": -1.01, "hydrogen_bonds_accepted": 1}, {"atoms": "Si2–H11", "group": "H", "length_ang": 1.477, "bond_order": 0.89, "charge": -0.19}, {"atoms": "Si2–H12", "group": "H", "length_ang": 1.477, "bond_order": 0.89, "charge": -0.19}]}], "barrier": {"at_25_C_kJ_per_mol": {"ωB97M-V": 99.8, "PBE0-D3(BJ)": 83.8, "r²SCAN-D4": 53.4, "LC-ωPBE-D3(BJ)": 117.9, "CCSD(T)": 101.8, "ωB97M-V in C-PCM": 106.0}, "range_over_the_methods_kJ_per_mol": 64.5, "that_range_as_percent_of_ωB97M-V's_barrier": 65, "by_ωB97M-V_it_runs": "from the separate reactants to saddle 2", "its_parts_by_ωB97M-V_kJ_per_mol": {"energy_in_a_vacuum": 31.3, "the_continuum": 20.8, "zero_point_energy": -3.0, "thermal_enthalpy": -1.4, "minus_T_times_entropy": 52.0}, "the_same_rise_by_the_structures'_B3LYP-D4_kJ_per_mol": 89.9}, "rates": [{"celsius": 25, "barrier_by_ωB97M-V_kJ_per_mol": 99.8, "log10_of_the_rate_per_second_with_1_mol_per_L_of_etchant_with_its_parts_together": {"ωB97M-V": -4.7, "PBE0-D3(BJ)": -1.9, "r²SCAN-D4": 3.4, "LC-ωPBE-D3(BJ)": -7.9, "CCSD(T)": -5.0, "ωB97M-V in C-PCM": -5.8}}, {"celsius": 80, "barrier_by_ωB97M-V_kJ_per_mol": 109.8, "log10_of_the_rate_per_second_with_1_mol_per_L_of_etchant_with_its_parts_together": {"ωB97M-V": -3.4, "PBE0-D3(BJ)": -1.0, "r²SCAN-D4": 3.5, "LC-ωPBE-D3(BJ)": -6.0, "CCSD(T)": -3.7, "ωB97M-V in C-PCM": -4.3}}], "another_path": {"mechanism": "oxidation in several steps", "points": ["the reactants' complex", {"point": "saddle 3", "what": "Between the two ends of its descents, Si2–O4 forms, H18 moves from O8 to F6, H19 moves from F6 to O7 and H22 moves from O4 to O8.", "unstable_mode_per_cm": "366i", "that_mode_mostly_changes": ["O4–H22", "O8–H22"], "free_energy_at_25_C_kJ_per_mol": {"ωB97M-V": 81.2, "PBE0-D3(BJ)": 71.0, "r²SCAN-D4": 58.9, "LC-ωPBE-D3(BJ)": 79.0, "CCSD(T)": 92.9, "ωB97M-V in C-PCM": 86.5}, "energy_without_thermal_terms_by_ωB97M-V_kJ_per_mol": 28.3, "centre": "Si2", "centre's_charge": 0.9, "centre's_neighbours": [{"atoms": "Si2–Si3", "group": "SiH₃, which leaves", "length_ang": 2.361, "bond_order": 0.92, "charge": 0.31}, {"atoms": "Si2–O1", "group": "OH", "length_ang": 1.717, "bond_order": 0.65, "charge": -0.85, "hydrogen_bonds_accepted": 1, "angle_from_the_leaving_atom": 122}, {"atoms": "Si2–O4", "group": "O(O)", "length_ang": 1.978, "bond_order": 0.33, "charge": -0.47, "hydrogen_bonds_accepted": 1, "angle_from_the_leaving_atom": 86}, {"atoms": "Si2–H11", "group": "H", "length_ang": 1.489, "bond_order": 0.88, "charge": -0.2, "angle_from_the_leaving_atom": 119}, {"atoms": "Si2–H12", "group": "H", "length_ang": 1.539, "bond_order": 0.79, "charge": -0.27, "angle_from_the_leaving_atom": 92}], "other_changing_bonds": [{"atoms": "O4–H22", "length_ang": 1.291, "bond_order": 0.35}, {"atoms": "F6–H18", "length_ang": 1.397, "bond_order": 0.22}, {"atoms": "F6–H19", "length_ang": 1.348, "bond_order": 0.25}, {"atoms": "O7–H19", "length_ang": 1.065, "bond_order": 0.58}, {"atoms": "O8–H18", "length_ang": 1.046, "bond_order": 0.61}, {"atoms": "O8–H22", "length_ang": 1.14, "bond_order": 0.49}]}, {"point": "intermediate 2", "what": "an adduct", "molecules": "Si₂H₇O₃⁻ + HF + H₃O⁺ + 2 H₂O", "free_energy_at_25_C_kJ_per_mol": {"ωB97M-V": 60.7, "PBE0-D3(BJ)": 55.4, "r²SCAN-D4": 49.9, "LC-ωPBE-D3(BJ)": 56.9, "CCSD(T)": 72.3, "ωB97M-V in C-PCM": 67.2}, "energy_without_thermal_terms_by_ωB97M-V_kJ_per_mol": 12.7, "centre": "Si2", "centre's_charge": 0.85, "centre's_neighbours": [{"atoms": "Si2–Si3", "group": "SiH₃, which leaves", "length_ang": 2.364, "bond_order": 0.94, "charge": 0.3}, {"atoms": "Si2–O1", "group": "OH", "length_ang": 1.812, "bond_order": 0.5, "charge": -0.86, "hydrogen_bonds_accepted": 1, "angle_from_the_leaving_atom": 94}, {"atoms": "Si2–O4", "group": "O(O)", "length_ang": 1.964, "bond_order": 0.38, "charge": -0.47, "hydrogen_bonds_accepted": 1, "angle_from_the_leaving_atom": 92}, {"atoms": "Si2–H11", "group": "H", "length_ang": 1.483, "bond_order": 0.91, "charge": -0.17, "angle_from_the_leaving_atom": 116}, {"atoms": "Si2–H12", "group": "H", "length_ang": 1.486, "bond_order": 0.88, "charge": -0.18, "angle_from_the_leaving_atom": 123}]}, {"point": "saddle 4", "what": "Between the two ends of its descents, Si3–O4 forms, Si2–Si3 breaks, O4–O5 breaks, H20 moves from O7 to O9 and H24 moves from O9 to O5.", "unstable_mode_per_cm": "515i", "that_mode_mostly_changes": ["O4–O5", "Si3–O4"], "free_energy_at_25_C_kJ_per_mol": {"ωB97M-V": 108.5, "PBE0-D3(BJ)": 87.9, "r²SCAN-D4": 50.2, "LC-ωPBE-D3(BJ)": 128.6, "CCSD(T)": 105.2, "ωB97M-V in C-PCM": 112.6}, "energy_without_thermal_terms_by_ωB97M-V_kJ_per_mol": 56.0, "centre": "Si2", "centre's_charge": 1.04, "centre's_neighbours": [{"atoms": "Si2–Si3", "group": "SiH₃, which leaves", "length_ang": 2.453, "bond_order": 0.7, "charge": 0.32}, {"atoms": "Si2–O1", "group": "OH", "length_ang": 1.727, "bond_order": 0.61, "charge": -0.85, "hydrogen_bonds_accepted": 1, "angle_from_the_leaving_atom": 133}, {"atoms": "Si2–O4", "group": "O(O)", "length_ang": 1.749, "bond_order": 0.55, "charge": -0.58, "hydrogen_bonds_accepted": 1, "angle_from_the_leaving_atom": 74}, {"atoms": "Si2–H11", "group": "H", "length_ang": 1.489, "bond_order": 0.87, "charge": -0.21, "angle_from_the_leaving_atom": 115}, {"atoms": "Si2–H12", "group": "H", "length_ang": 1.533, "bond_order": 0.77, "charge": -0.26, "angle_from_the_leaving_atom": 84}], "other_changing_bonds": [{"atoms": "Si3–O4", "length_ang": 2.579, "bond_order": 0.17}, {"atoms": "O4–O5", "length_ang": 1.658, "bond_order": 0.76}, {"atoms": "O7–H20", "length_ang": 1.046, "bond_order": 0.61}, {"atoms": "O9–H20", "length_ang": 1.479, "bond_order": 0.22}]}, "the products' complex"], "barrier_at_25_C_kJ_per_mol": {"ωB97M-V": 108.5, "PBE0-D3(BJ)": 87.9, "r²SCAN-D4": 58.9, "LC-ωPBE-D3(BJ)": 128.6, "CCSD(T)": 105.2, "ωB97M-V in C-PCM": 112.6}}, "net_reaction": {"about": "That bond's reaction with the neutral reagent, between separate molecules in the continuum with no explicit water, each at 1 mol/L but for water, which is pure. The path's own products may differ from these, as by taking up water. Against eight measured equilibria, ωB97M-V's net reactions are 28 kJ/mol (109%) too favourable for the four in which HF replaces a borate's OH, and 6 (47%) off on average for the rest.", "smiles": "OO + O[SiH2][SiH3] >> O + O[SiH2]O[SiH3]", "free_energy_at_25_C_kJ_per_mol": {"ωB97M-V": -537.0, "PBE0-D3(BJ)": -510.4, "r²SCAN-D4": -525.4, "LC-ωPBE-D3(BJ)": -524.8, "CCSD(T)": -546.7, "ωB97M-V in C-PCM": -539.2}, "energy_without_thermal_terms_by_ωB97M-V_kJ_per_mol": -553.7}, "other_saddles_or_held_points": {"about": "These are the structures' own B3LYP-D4 energies, with no thermal terms, above the reactants' complex. None is on the paths above.", "list": [{"between": ["the products' complex", "a side reaction's product"], "is_a_saddle": true, "energy_kJ_per_mol": 67.7, "changing_bonds_ang": ["O–Si 1.93", "O–H 1.03", "Si–Si 2.44", "Si–O 2.57", "O–O 1.60", "O–H 1.56", "F–H 1.44", "O–H 1.02"]}, {"between": ["the reactants' complex", "the products' complex"], "is_a_saddle": true, "energy_kJ_per_mol": 82.2, "changing_bonds_ang": ["Si–Si 2.45", "Si–O 1.80", "Si–O 2.62", "O–O 1.63", "F–H 1.10", "O–H 1.26"]}]}, "starts_in_the_search": 8009, "series": ["Si–SiH₃, with H or OH on the centre, in which what changes is the number of OH groups on the centre", "MH₂(OH)–M′H₃, in which what changes is the elements M and M′", "SiH₂(OH) bound to a larger piece of Si or SiGe, in which what changes is the group that leaves", "SiH₂(OH) bound to a substituted Si, in which what changes is the group that leaves", "SiH₂(OH) bound to a dopant, in which what changes is the group that leaves", "SiH₂(OH)–SiH₃ with each etchant"], "structures_ang": {"the separate cluster": ["O 1.200 1.192 0.939", "Si -0.329 0.684 0.506", "Si -0.036 -1.177 -0.893", "H 1.281 1.957 1.530", "H -1.120 0.325 1.715", "H -1.060 1.772 -0.199", "H 0.677 -2.265 -0.173", "H -1.366 -1.682 -1.326", "H 0.752 -0.807 -2.098"], "the reactants' complex": ["O 1.390 1.320 -0.536", "Si 1.869 1.864 0.963", "Si 0.276 1.336 2.612", "O -2.519 -1.562 -1.575", "O -2.206 -0.764 -0.418", "F -0.289 -1.232 -3.042", "O -0.271 -2.299 0.724", "O 1.304 -1.270 -1.276", "O -1.148 1.672 -1.172", "H 1.430 -0.326 -0.991", "H 2.093 3.336 0.933", "H 3.167 1.201 1.244", "H 0.159 -0.137 2.783", "H 0.670 1.929 3.918", "H -1.060 1.869 2.234", "H 0.442 1.506 -0.813", "H -1.544 -1.324 0.070", "H 0.440 -1.245 -2.268", "H -0.434 -3.256 0.728", "H -0.023 -2.075 1.636", "H -1.745 -1.405 -2.172", "H 0.829 -1.700 -0.522", "H -1.551 0.803 -0.933", "H -1.280 1.760 -2.129"], "saddle 1": ["O -0.097 0.606 -2.430", "Si -1.028 -0.245 -1.230", "Si -1.402 1.466 0.341", "O -2.045 -1.696 0.282", "O -3.325 -1.255 0.771", "F -0.617 -1.934 2.217", "O 1.333 -0.297 2.055", "O 2.287 1.226 -1.692", "O 2.835 -0.471 -0.055", "H -0.542 1.311 -2.926", "H -2.207 -0.681 -2.010", "H -0.012 -1.272 -0.924", "H -2.519 2.332 -0.134", "H -1.729 1.013 1.715", "H -0.190 2.328 0.408", "H -3.881 -2.041 0.626", "H 1.852 -0.404 2.866", "H -1.453 -1.802 1.154", "H 2.558 0.440 -0.885", "H 0.573 -0.956 2.129", "H 2.265 2.105 -1.276", "H 1.337 1.030 -2.023", "H 3.756 -0.384 0.242", "H 2.251 -0.416 0.778"], "intermediate 1": ["O -0.185 0.509 -2.479", "Si -1.158 -0.536 -0.956", "Si -1.224 1.440 0.313", "O -1.881 -1.685 0.265", "O -3.205 -1.246 0.645", "F -0.700 -2.208 2.311", "O 1.439 -0.454 2.412", "O 2.206 1.336 -1.828", "O 2.891 -0.433 0.091", "H -0.676 1.213 -2.935", "H -2.207 -0.745 -1.975", "H 0.067 -1.363 -0.966", "H -2.124 2.433 -0.337", "H -1.709 1.209 1.699", "H 0.129 2.050 0.392", "H -3.768 -1.928 0.236", "H 0.659 -1.048 2.407", "H -1.208 -1.996 1.458", "H 2.478 0.732 -1.086", "H 1.105 0.402 2.721", "H 2.174 2.222 -1.436", "H 0.732 0.878 -2.256", "H 3.812 -0.368 0.386", "H 2.352 -0.414 0.921"], "saddle 2": ["O 2.063 -0.884 -0.300", "Si 1.535 -0.688 1.372", "Si 0.206 1.117 2.310", "O -0.122 -1.043 0.962", "O -0.396 -2.413 0.136", "F 0.938 -0.098 -2.215", "O -2.611 0.790 -1.000", "O -0.391 2.258 -1.518", "O -1.369 -1.260 -1.862", "H 3.006 -0.694 -0.434", "H 1.852 -1.908 2.166", "H 2.777 0.149 1.696", "H -1.267 1.064 2.510", "H 0.489 2.315 1.463", "H 0.816 1.396 3.646", "H -1.856 1.429 -1.101", "H -1.050 -2.820 0.731", "H 1.455 -0.475 -1.311", "H -2.770 0.727 -0.044", "H -1.941 -0.474 -1.498", "H 0.031 2.649 -0.737", "H 0.181 1.502 -1.763", "H -0.528 -0.829 -2.181", "H -1.046 -1.810 -1.027"], "the products' complex": ["O -2.137 0.132 0.072", "Si -1.582 -0.595 1.433", "Si 1.173 0.670 2.141", "O 0.630 -1.103 -2.154", "O 0.061 -0.430 1.576", "F -1.736 -1.076 -2.115", "O 1.358 1.342 -1.643", "O -0.900 2.510 -0.686", "O 1.369 -2.416 0.010", "H -1.405 1.724 -0.376", "H -2.224 0.083 2.577", "H -1.844 -2.048 1.395", "H 1.399 0.432 3.586", "H 0.668 2.046 1.934", "H 2.428 0.456 1.390", "H -0.485 -1.100 -2.153", "H 0.935 -1.853 0.682", "H -2.021 -0.352 -0.809", "H 0.555 1.822 -1.306", "H 0.935 -0.150 -1.981", "H 1.641 1.831 -2.431", "H -0.700 3.010 0.120", "H 0.931 -1.649 -1.362", "H 0.953 -3.288 0.101"], "saddle 3": ["O 1.829 0.317 -0.453", "Si 1.722 -0.161 1.193", "Si 0.441 1.042 2.769", "O 0.022 -1.033 0.683", "O 0.163 -2.087 -0.305", "F -1.736 2.103 -0.782", "O 0.004 1.077 -2.098", "O -2.166 -0.063 0.257", "O -1.046 -1.233 -2.639", "H 2.638 0.818 -0.640", "H 2.199 -1.530 1.532", "H 3.003 0.598 1.585", "H -1.001 0.715 2.939", "H 0.529 2.497 2.448", "H 1.098 0.858 4.096", "H 0.727 0.793 -1.435", "H -0.135 -2.874 0.186", "H -2.035 0.880 -0.174", "H -0.750 1.583 -1.540", "H -0.416 0.206 -2.413", "H -2.617 -0.617 -0.402", "H -1.132 -0.507 0.442", "H -0.668 -1.681 -1.846", "H -0.673 -1.699 -3.403"], "intermediate 2": ["O -0.373 -0.168 -2.178", "Si -1.125 -1.134 -0.840", "Si -1.539 0.757 0.516", "O -1.523 -2.370 0.633", "O -2.838 -2.296 1.225", "F 0.242 -2.043 2.192", "O 1.674 3.090 -0.809", "O 1.884 0.564 -1.371", "O 2.293 -0.682 0.889", "H -0.901 0.539 -2.580", "H -2.283 -1.659 -1.604", "H 0.135 -1.916 -0.757", "H -0.266 1.449 0.859", "H -2.388 1.746 -0.207", "H -2.226 0.451 1.806", "H -2.799 -1.496 1.784", "H 2.513 3.519 -0.573", "H -0.581 -2.224 1.548", "H 2.028 0.069 -0.492", "H 1.116 3.176 -0.018", "H 1.835 1.554 -1.147", "H 0.938 0.285 -1.762", "H 2.637 -0.065 1.553", "H 1.549 -1.147 1.333"], "saddle 4": ["O 1.961 0.056 -0.559", "Si 1.717 -0.162 1.136", "Si 0.235 0.907 2.773", "O 0.140 -0.889 0.924", "O 0.038 -2.138 -0.162", "F -1.476 2.253 -1.007", "O 0.242 0.766 -2.289", "O -2.134 0.322 0.217", "O -1.134 -1.338 -2.407", "H 2.776 0.539 -0.764", "H 2.463 -1.346 1.647", "H 2.690 0.963 1.505", "H -1.060 0.352 3.254", "H -0.032 2.291 2.282", "H 1.123 1.035 3.969", "H 0.944 0.496 -1.577", "H -0.446 -2.761 0.407", "H -1.799 1.410 -0.453", "H -0.360 1.439 -1.864", "H -0.342 -0.089 -2.433", "H -2.613 -0.276 -0.379", "H -1.289 -0.154 0.460", "H -0.880 -1.948 -3.117", "H -0.764 -1.730 -1.563"]}, "run_times": ["search by a learned potential (OrbMol-v2) plus a model of solvation (24 atoms): 730 s on 32 vCPUs (AMD EPYC).", "convergence of saddles, with the descents to their ends, by B3LYP-D4 in C-PCM water, in PySCF, 5 runs (24 atoms): 524 to 1,180 s each on 8 vCPUs (AMD EPYC, Intel Xeon).", "relaxation of the lowest candidates by B3LYP-D4 in C-PCM water, in PySCF, 4 runs (24 atoms): 331 to 412 s each on 8 vCPUs (AMD EPYC).", "vibrations by B3LYP-D4 in C-PCM water, in PySCF, 8 runs (24 atoms): 378 to 655 s each on 16 vCPUs (AMD EPYC).", "def2-TZVPD single points in PySCF, in four functionals in SMD water, and in ωB97M-V also in C-PCM and a vacuum, 15 runs (3 to 24 atoms): 18 to 764 s each on 4 vCPUs (AMD EPYC).", "search by a learned potential (OrbMol-v2) plus a model of solvation, 4 runs (3 to 10 atoms): 10 to 256 s each on 4 vCPUs (AMD EPYC).", "relaxation of the lowest candidates by B3LYP-D4 in C-PCM water, in PySCF, 5 runs (3 to 15 atoms): 17 to 348 s each on 4 vCPUs (AMD EPYC).", "vibrations by B3LYP-D4 in C-PCM water, in PySCF, 5 runs (3 to 15 atoms): 7 to 336 s each on 4 vCPUs (AMD EPYC, Intel Xeon).", "search by a learned potential (OrbMol-v2) plus a model of solvation (15 atoms): 381 s on 16 vCPUs (AMD EPYC)."]}